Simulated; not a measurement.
{"formula": "C21H13N3O2", "space_group": "P-1", "property": "orbital make-up of the electronic states", "method": {"name": "r²SCAN+rVV10, with Löwdin's projections of the states", "program": "our DFT code", "known_error": "In our tests on 61 crystals, our DFT code and VASP agreed within 0.05 eV on a centre and 1 point on a share nine times in ten, but another choice of orbitals often changes a share by 10 to 60% of itself, and typically moves a centre by 0.1 eV, or by 0.3 for an early metal's d and 0.7 for a metal's p."}, "notes": ["Our DFT code projects the states on free atoms' orbitals, made orthogonal by Löwdin's method, and our own script averages over energy, so counts and shares are approximate.", "A shell's centre is the mean energy of the middle 80% of its filled states, over all its element's atoms, and its marks are the means around their 10% and 90% points. Its count includes its share of the bonds, so a formally empty shell has one too.", "Energies are from the valence-band top, and states are counted down to −12 eV. A shell may have gaps between its marks, so its centre is a mean and needn't be a level. Weight in a distant band can pull a mark far out, and the centre too.", "The shares of the highest filled and the lowest empty state are means over any states that are degenerate with them. Those within 0.3 eV can differ, since a flatter band nearby can outweigh that state.", "The rest of the states lies in shells that aren't named, such as most elements' outer s, or in no orbital, as between the atoms."], "caution": "Some of these results are doubtful; see the notes after them.", "structure": {"cell": {"a": 7.438, "b": 10.595, "c": 11.339, "alpha": 63.12, "beta": 69.21, "gamma": 88.1}, "sites": [["C", "2i", 0.0275, 0.2689, 0.1318], ["C", "2i", 0.0149, 0.4748, 0.1711], ["C", "2i", 0.1204, 0.3933, 0.1114], ["C", "2i", 0.1836, 0.5678, 0.7471], ["C", "2i", 0.1709, 0.7714, 0.7872], ["C", "2i", 0.179, 0.1437, 0.8145], ["C", "2i", 0.1849, 0.2789, 0.57], ["C", "2i", 0.1881, 0.2843, 0.4459], ["C", "2i", 0.2077, 0.1525, 0.6778], ["C", "2i", 0.211, 0.1606, 0.4292], ["C", "2i", 0.2268, 0.012, 0.9173], ["C", "2i", 0.2385, 0.0304, 0.6584], ["C", "2i", 0.2353, 0.0353, 0.533], ["C", "2i", 0.2778, 0.6917, 0.7256], ["C", "2i", 0.2725, 0.8853, 0.2536], ["C", "2i", 0.2843, 0.8939, 0.1236], ["C", "2i", 0.3275, 0.7695, 0.3475], ["C", "2i", 0.3565, 0.7846, 0.09], ["C", "2i", 0.3716, 0.7931, 0.9555], ["C", "2i", 0.3994, 0.6612, 0.3131], ["C", "2i", 0.4166, 0.6693, 0.1846], ["H", "2i", 0.1068, 0.2053, 0.0835], ["H", "2i", 0.0845, 0.5733, 0.1535], ["H", "2i", 0.1582, 0.3697, 0.5906], ["H", "2i", 0.1697, 0.3812, 0.3626], ["H", "2i", 0.2159, 0.9699, 0.2782], ["H", "2i", 0.2134, 0.1651, 0.3312], ["H", "2i", 0.2752, 0.4263, 0.0489], ["H", "2i", 0.2641, 0.5013, 0.7036], ["H", "2i", 0.254, 0.9409, 0.5184], ["H", "2i", 0.3142, 0.7607, 0.4494], ["H", "2i", 0.4327, 0.7256, 0.6651], ["H", "2i", 0.4428, 0.5712, 0.3879], ["H", "2i", 0.4743, 0.5877, 0.1553], ["O", "2i", 0.1219, 0.2374, 0.8471], ["O", "2i", 0.4498, 0.7148, 0.9072], ["N", "2i", 0.2291, 0.0095, 0.0323], ["N", "2i", 0.2671, 0.9047, 0.7604], ["N", "2i", 0.2792, 0.9043, 0.8808]], "relaxed_in": "r²SCAN+rVV10", "starting_structure": "a measured one from the Crystallography Open Database"}, "values": {"filled_shells": {"C 2p": {"electrons_per_atom": 2.7, "centre_eV": -5.03, "lower_mark_eV": -9.6, "upper_mark_eV": -1.2}, "H 1s": {"electrons_per_atom": 0.7, "centre_eV": -5.85, "lower_mark_eV": -9.8, "upper_mark_eV": -3.3}, "O 2p": {"electrons_per_atom": 4.6, "centre_eV": -3.45, "lower_mark_eV": -6.5, "upper_mark_eV": -0.8}, "N 2p": {"electrons_per_atom": 3.1, "centre_eV": -5.2, "lower_mark_eV": -10.4, "upper_mark_eV": -0.8}}, "shares_within_0.3_eV_of_the_valence_band_top_percent": {"C 2p": 47, "N 2p": 41, "O 2p": 8, "the rest": 3}, "shares_within_0.3_eV_of_the_conduction_band_bottom_percent": {"C 2p": 62, "O 2p": 19, "N 2p": 16, "the rest": 4}, "shares_of_the_highest_filled_state_percent": {"C 2p": 46, "N 2p": 45, "O 2p": 5, "H 1s": 1, "the rest": 3}, "shares_of_the_lowest_empty_state_percent": {"C 2p": 61, "O 2p": 21, "N 2p": 14, "the rest": 4}}, "ground_state": {"method": "r²SCAN+rVV10", "program": "our DFT code", "energy_above_hull_meV_per_atom": 254, "magnetic_order": "none"}, "notes_on_the_results": {"notes": ["What a shell has below the lowest energy that is counted, as in the 2s bands of N, O and F, is left out, so its count can be short. That limit may run through a band here, so the marks and centres of N 2p may depend on it.", "The remaining notes are on the crystal's structure and ground state.", "Its volume ends 7% smaller than in the measured structure from which it began. The calculation leaves out thermal and zero-point expansion.", "In our tests on crystals of molecules, so narrow a gap in r²SCAN+rVV10 was typically 25 to 40% narrower than HSE06's, which may itself be too narrow."]}, "run_times": {"this_property": ["Our DFT code, r²SCAN+rVV10 single point with density of states (78 atoms, 36 k-points, 288-point k-mesh for the density of states): 4.9 min on 16 vCPUs (AMD EPYC)."]}}